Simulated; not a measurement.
{"formula": "SrTa4O11", "space_group": "P6_322", "property": "core-level shift in X-ray photoemission", "of": {"line": "O 1s", "reference": "IrO₂, in space group 136"}, "method": {"name": "r²SCAN without spin–orbit coupling, with a core electron taken out of one atom in a supercell of 96 atoms, and the valence electrons relaxed (ΔSCF). Our own script subtracts the reference crystal's result", "program": "VASP 6.6.1, with our DFT code and pydefect 0.10.1 for a charged supercell's images", "known_error": "In our tests on 16 lines of oxides with a gap, 11 shifts were 0.4 to 1.5 eV above the measured ones, by 1.1 on average, and the others, which were Ti's and those of the narrow-gap Bi₂O₂Se, were up to 0.8 below them."}, "notes": ["The hole leaves the supercell charged. The screening part includes a correction of +0.40 eV for its periodic images, with the electrons' permittivity of 4.7 to 5.0 that our DFT code gives in r²SCAN.", "Counted from the valence band's top, as the known error's measurements of such crystals are too, a shift tells as much of that top as of the atom's charge. Counted from the Fermi level, as most spectra are, the line would lie higher by up to that top's real distance from the conduction band. The top is r²SCAN's, whose error differs between kinds of state, so a small shift between two crystals with unlike tops may be the functional's.", "The sites of O are numbered as the structure lists them, and a value without a site is the mean over its atoms.", "A positive shift is a higher binding energy than the reference's. The initial-state part is from the level's depth in the ground state, and the screening part is positive where the hole is screened less well than in the reference. Satellites, vibrations and surfaces are left out.", "The level's depth is from the crystal's own cell, and the screening part from two runs of the supercell with the same settings, with the hole and without. There the hole's atom is a species of its own, and the others may have softer PAW files.", "The reference was calculated at its measured structure.", "The remaining notes are on the crystal's structure and ground state.", "In a wide-gap oxide of Ti, V, Nb, Ta, Mo or W, the gap in r²SCAN is typically 0 to 15% below the measured edge of absorption, by our tests.", "With spin–orbit coupling a gap in r²SCAN is usually too narrow, so it needn't be nearer the real one than the gap without."], "values": {"binding_energy_from_the_valence_band_top_eV": 527.81, "binding_energy_shift_eV": -2.19, "initial_state_part_eV": -3.65, "screening_part_eV": 1.46, "binding_energy_from_the_valence_band_top_by_site_eV": {"O1": 528.12, "O2": 527.79, "O3": 527.71}, "binding_energy_shift_by_site_eV": {"O1": -1.88, "O2": -2.21, "O3": -2.29}, "initial_state_part_by_site_eV": {"O1": -3.49, "O2": -3.56, "O3": -3.75}, "screening_part_by_site_eV": {"O1": 1.61, "O2": 1.35, "O3": 1.47}, "counted_from": "the valence band's top", "reference_counted_from": "the Fermi level"}, "structure": {"cell": {"a": 6.263, "c": 12.356}, "sites": [["Sr", "2c", "1/3", "2/3", 0.25], ["Ta", "2d", "1/3", "2/3", 0.75], ["Ta", "6g", 0.6433, 0, 0], ["O", "4f", "1/3", "2/3", 0.0342], ["O", "6g", 0.2448, 0, 0], ["O", "12i", 0.0624, 0.4343, 0.6542]], "relaxed_in": "r²SCAN", "starting_structure": "a measured one from the Crystallography Open Database"}, "ground_state": {"method": "r²SCAN", "program": "our DFT code", "energy_above_hull_meV_per_atom": 0, "magnetic_order": "none"}, "run_times": {"this_property": ["Our DFT code, r²SCAN DFPT permittivity and Born charges with their ground state (32 atoms, 32 k-points, 32-point k-mesh for the field's response in a reduced basis): 1.9 min on 16 vCPUs (AMD EPYC).", "pydefect, image-charge correction: 2 s on 4 vCPUs (AMD EPYC).", "Its runs, timed or not, include those on its reference."]}}